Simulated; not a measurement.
{"formula": "YSnOSe2", "space_group": "P4/nmm", "property": "plasma frequency and Fermi velocity", "method": {"name": "r²SCAN+rVV10", "program": "The DFT code and BoltzTraP2 26.3.1", "known_error": "In our tests on 28 metals, its plasma frequencies missed the measured ones by 13% in the median and were mostly too high, most of all in the magnets Fe and FeSn, at 1.7 and 2.6 times the measured."}, "notes": ["BoltzTraP2 interpolated the bands from 255 irreducible k-points. The sums over the Fermi surface are at 300 K, without spin–orbit coupling. The plasma frequency is Drude's, unscreened. All electrons are taken to have one mean free path λ, which isn't calculated. Correlations that make electrons heavier are left out."], "structure": {"origin_choice": 2, "cell": {"a": 3.862, "c": 14.909}, "sites": [["Y", "2c", 0.25, 0.25, 0.0755], ["Sn", "2c", 0.25, 0.25, 0.6495], ["O", "2a", 0.75, 0.25, 0], ["Se", "2c", 0.25, 0.25, 0.3972], ["Se", "2c", 0.25, 0.25, 0.8196]], "relaxed_in": "r²SCAN+rVV10", "starting_structure": "a calculated one from the Alexandria database"}, "values": {"plasma_frequency_eV": 4.17, "rms_fermi_velocity_1e5_m_per_s": 11.1, "resistivity_times_mean_free_path_1e-16_ohm_m2": 31.6, "lowest_plasma_frequency_eV": 0.22, "highest_plasma_frequency_eV": 5.1, "resistivity_times_mean_free_path_along_best_axis_1e-16_ohm_m2": 21.1, "resistivity_times_mean_free_path_along_worst_axis_1e-16_ohm_m2": null}, "ground_state": {"method": "r²SCAN+rVV10", "program": "dft", "energy_above_hull_meV_per_atom": 34, "magnetic_order": "none"}, "notes_on_the_results": {"notes": ["The plasma frequency is 5.10 eV in the ab plane and 0.22 along c, with a root mean square of 4.17. On their own k-mesh, these sums have 0.12 states per eV and atom at the Fermi level.", "The resistivity times λ is 21.1 × 10⁻¹⁶ Ω m² in the ab plane and 12000 along c, with a harmonic mean of 31.6. A product of over 999 isn't given as a value, since it is only rough, and the k-mesh's noise can make it far too low."]}, "run_times": {"this_property": ["r²SCAN+rVV10 single point with band energies, 5 runs (10 atoms, 196 k-points): from 8 s (bands at 45 k-points) to 18 s (bands at 320 k-points) on 16 vCPUs (AMD EPYC), summing to 63 s.", "BoltzTraP2, band interpolation and Boltzmann transport, 3 runs (10 atoms, 2 bands): from 3 s (45 irreducible k-points) to 3 s (255 irreducible k-points) on 4 vCPUs (AMD EPYC), summing to 9 s.", "Together these used 17 vCPU-minutes."]}}